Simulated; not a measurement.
{"material": "amorphous Zr₀.₈Ti₀.₂O₁.₄₅N₀.₃₆ on 4H-SiC", "family": "amorphous insulators on GaN and silicon carbide", "design": {"channel": "4H-SiC", "host": "Zr", "guest": "Ti", "share": 0.2, "nitrogen": 0.2}, "what": "one cell of amorphous Zr₀.₈Ti₀.₂O₁.₄₅N₀.₃₆", "formula": "Ti7Zr28N12O52", "method": "Quenched from the melt with the learned potential PET-MAD, which also gave the vibrations, and relaxed with its cell in r²SCAN (our DFT code). The gap with vibrations is from one snapshot, so its difference from the gap at rest is noisy. A gap is at Γ. It passes over one filled level for every 20 anions, and up to as many empty ones that are spread over fewer than ten atoms. The optical permittivity is from r²SCAN in VASP.", "check_against_measurements": {"summary": "Barriers for holes were compared with 18 photoemission values from three groups, mostly of simple oxides on GaN. A change of insulator within one group's values was 0.63 eV off, against 1.03 eV for predicting no change, but among the metal oxides alone it was hardly better than predicting no change. Barriers for electrons failed the same check (1.6 eV off, no better than no change), and oxynitrides, the interface's own dipole and the other properties are unchecked.", "properties": {"barrier for holes": {"bar": "missed, with an error in a change of 0.63 eV, where 0.5 was allowed and predicting no change gives 1.03", "least_change_taken_as_resolved": "0.65 eV"}}, "failed": {"barrier for electrons": "an error in a change of 1.63 eV, against a bar of 0.50 and 1.60 for predicting no change"}}, "known_limit": "Against 12 measured cases on GaN and SiC, ten of this method's conduction edges were within about 0.8 eV, as often high as low. MgO's was about 3 eV too low, and that of an oxide of Al and Ti 1.5 eV too high. So a change in the barrier for electrons between insulators was no better than predicting none.", "caveats": ["By our own rule, a cell is partly crystallised if its cations' strongest Bragg peak is over half a perfect crystal's. Glassy ones have 0.15 to 0.4 of it, and some lie between.", "The hybrid's gaps of these glasses can miss those of real films by about 2 eV either way. Silica's is 9.9 eV against a measured 8.9 (Afanas'ev and Stesmans, 2000), and MgO's barriers on GaN are 2.3 eV for holes and 0.1 for electrons, against a measured 1.2 and 2.8 (Supardan and colleagues, 2019)."], "quench_ps": 13.8, "partly_crystallised": false, "density_g_cm3": 5.305, "optical_permittivity_zz": 5.559, "gap_ev": {"r2scan": 3.015, "hse06": 3.957, "dielectric_dependent_pbe0": 4.122, "dielectric_dependent_pbe0_with_vibrations": 4.121}, "cations": {"Ti": {"anions_around": 5.429, "median_bond_angstrom": 1.939}, "Zr": {"anions_around": 6.714, "median_bond_angstrom": 2.165}}, "largest_force_left_ev_angstrom": 0.028, "structure_from_learned_potential": {"lattice_angstrom": [[10.738, 0.0, 0.0], [0.0, 10.738, 0.0], [0.0, 0.0, 10.738]], "sites_fractional": [["Ti", 0.4424, 0.3287, 0.7923], ["O", 0.5845, 0.821, 0.2177], ["N", 0.3682, 0.8058, 0.8713], ["O", 0.4206, 0.6327, 0.0293], ["Zr", 0.496, 0.6551, 0.214], ["Zr", 0.6866, 0.2023, 0.7127], ["Zr", 0.4386, 0.9942, 0.8685], ["Zr", 0.3228, 0.4585, 0.0358], ["O", 0.8169, 0.5529, 0.4758], ["N", 0.1142, 0.7924, 0.9688], ["O", 0.6017, 0.959, 0.963], ["Zr", 0.9994, 0.342, 0.203], ["N", 0.0747, 0.1928, 0.3117], ["O", 0.846, 0.5907, 0.7282], ["N", 0.5528, 0.9685, 0.7051], ["Zr", 0.7092, 0.0214, 0.4432], ["Zr", 0.2412, 0.7794, 0.7229], ["N", 0.3479, 0.2468, 0.3064], ["Ti", 0.4963, 0.2815, 0.49], ["Zr", 0.7474, 0.5166, 0.9833], ["O", 0.0117, 0.3636, 0.8043], ["O", 0.6636, 0.657, 0.9076], ["O", 0.6313, 0.1726, 0.5242], ["O", 0.8773, 0.8815, 0.9224], ["Zr", 0.7288, 0.4848, 0.3219], ["Ti", 0.2824, 0.7505, 0.0309], ["O", 0.5932, 0.3375, 0.349], ["O", 0.7648, 0.3723, 0.8377], ["Zr", 0.1912, 0.4738, 0.6607], ["Ti", 0.4359, 0.9702, 0.581], ["Ti", 0.4892, 0.2991, 0.2003], ["O", 0.9071, 0.6211, 0.9802], ["O", 0.1573, 0.3173, 0.0829], ["O", 0.531, 0.9522, 0.4248], ["Zr", 0.732, 0.9424, 0.814], ["Zr", 0.0064, 0.5913, 0.4237], ["O", 0.8983, 0.0833, 0.4466], ["Zr", 0.256, 0.1654, 0.1278], ["O", 0.834, 0.8175, 0.7044], ["N", 0.7622, 0.1244, 0.8849], ["Zr", 0.7517, 0.6967, 0.5781], ["N", 0.4093, 0.46, 0.2018], ["O", 0.1288, 0.0256, 0.1437], ["O", 0.9861, 0.7397, 0.5301], ["O", 0.477, 0.4595, 0.8964], ["Zr", 0.983, 0.2642, 0.489], ["Zr", 0.1889, 0.144, 0.7661], ["O", 0.4094, 0.4366, 0.4997], ["O", 0.5505, 0.3404, 0.6556], ["N", 0.3338, 0.8131, 0.5499], ["O", 0.3886, 0.1473, 0.5412], ["O", 0.099, 0.713, 0.2987], ["Zr", 0.6884, 0.0949, 0.0821], ["O", 0.8994, 0.5751, 0.2464], ["O", 0.1045, 0.4606, 0.2972], ["Zr", 0.0141, 0.6896, 0.1289], ["Zr", 0.4378, 0.6339, 0.5375], ["O", 0.7878, 0.8567, 0.4743], ["O", 0.9059, 0.1348, 0.0976], ["O", 0.8351, 0.2882, 0.62], ["O", 0.883, 0.3826, 0.0594], ["N", 0.5807, 0.6833, 0.6533], ["O", 0.0906, 0.9467, 0.4141], ["O", 0.3919, 0.2783, 0.0473], ["O", 0.0053, 0.4471, 0.5721], ["O", 0.1834, 0.3178, 0.4987], ["Zr", 0.9637, 0.0315, 0.2671], ["O", 0.3029, 0.9996, 0.7135], ["Zr", 0.96, 0.7254, 0.8215], ["Ti", 0.8902, 0.4279, 0.7093], ["O", 0.494, 0.0793, 0.1601], ["Zr", 0.9038, 0.2453, 0.9281], ["N", 0.2717, 0.3178, 0.7664], ["Zr", 0.2819, 0.4427, 0.3577], ["O", 0.6429, 0.2671, 0.1077], ["O", 0.2764, 0.0792, 0.9433], ["O", 0.1084, 0.6262, 0.7522], ["Zr", 0.2228, 0.1325, 0.4313], ["O", 0.6589, 0.5414, 0.1502], ["O", 0.1892, 0.5943, 0.0769], ["Zr", 0.4918, 0.6497, 0.8301], ["O", 0.9538, 0.8684, 0.1585], ["O", 0.5966, 0.6074, 0.387], ["O", 0.0695, 0.8786, 0.7257], ["N", 0.3413, 0.819, 0.1813], ["O", 0.195, 0.5704, 0.4957], ["O", 0.3592, 0.6473, 0.3513], ["N", 0.3432, 0.5952, 0.7069], ["Ti", 0.4689, 0.9382, 0.2503], ["O", 0.0903, 0.1215, 0.5978], ["O", 0.0384, 0.1164, 0.8744], ["Zr", 0.2412, 0.8132, 0.3652], ["O", 0.7534, 0.0388, 0.2588], ["O", 0.7923, 0.0403, 0.6526], ["Zr", 0.0343, 0.9602, 0.9933], ["O", 0.3146, 0.9913, 0.3408], ["O", 0.8714, 0.3409, 0.3488], ["Zr", 0.9618, 0.9277, 0.5715], ["O", 0.5133, 0.1828, 0.8346]]}, "structure_after_r2scan": {"lattice_angstrom": [[10.706, -0.304, 0.094], [-0.304, 10.786, -0.119], [0.094, -0.119, 10.554]], "sites_fractional": [["Ti", 0.45, 0.3361, 0.798], ["O", 0.573, 0.8216, 0.2057], ["N", 0.373, 0.8115, 0.8826], ["O", 0.4228, 0.6424, 0.0449], ["Zr", 0.5122, 0.6464, 0.2277], ["Zr", 0.6781, 0.1902, 0.7095], ["Zr", 0.4373, 0.0022, 0.8735], ["Zr", 0.3221, 0.4633, 0.0371], ["O", 0.8303, 0.5623, 0.4659], ["N", 0.1197, 0.7876, 0.9615], ["O", 0.6, 0.9615, 0.9633], ["Zr", 0.9882, 0.3525, 0.1947], ["N", 0.0771, 0.1978, 0.2997], ["O", 0.8288, 0.5847, 0.7103], ["N", 0.5523, 0.986, 0.7053], ["Zr", 0.715, 0.0111, 0.4467], ["Zr", 0.231, 0.7802, 0.7444], ["N", 0.3403, 0.2371, 0.3008], ["Ti", 0.4989, 0.2815, 0.4974], ["Zr", 0.7331, 0.5053, 0.9772], ["O", 0.0137, 0.3756, 0.7933], ["O", 0.6701, 0.6569, 0.9081], ["O", 0.6222, 0.1621, 0.515], ["O", 0.871, 0.8793, 0.9168], ["Zr", 0.7359, 0.4763, 0.3219], ["Ti", 0.2851, 0.7554, 0.0409], ["O", 0.5898, 0.3401, 0.35], ["O", 0.7617, 0.3651, 0.831], ["Zr", 0.1807, 0.4687, 0.6783], ["Ti", 0.4296, 0.9697, 0.5762], ["Ti", 0.4869, 0.295, 0.1938], ["O", 0.8983, 0.6179, 0.9744], ["O", 0.1503, 0.3338, 0.0746], ["O", 0.5435, 0.9237, 0.4324], ["Zr", 0.7276, 0.9373, 0.8071], ["Zr", 0.0202, 0.5898, 0.4229], ["O", 0.9046, 0.0794, 0.442], ["Zr", 0.2327, 0.1819, 0.1245], ["O", 0.8325, 0.8131, 0.6895], ["N", 0.7638, 0.1208, 0.8777], ["Zr", 0.7349, 0.694, 0.5626], ["N", 0.4089, 0.4577, 0.207], ["O", 0.1192, 0.0288, 0.1281], ["O", 0.0457, 0.7583, 0.5189], ["O", 0.4936, 0.466, 0.908], ["Zr", 0.9842, 0.2618, 0.4785], ["Zr", 0.1991, 0.1439, 0.7611], ["O", 0.4123, 0.4347, 0.5061], ["O", 0.5617, 0.3421, 0.6558], ["N", 0.3283, 0.8084, 0.5681], ["O", 0.3773, 0.1581, 0.558], ["O", 0.1048, 0.7031, 0.2872], ["Zr", 0.6896, 0.0991, 0.0843], ["O", 0.915, 0.5479, 0.2373], ["O", 0.1067, 0.4519, 0.3129], ["Zr", 0.0145, 0.6889, 0.1175], ["Zr", 0.4227, 0.6352, 0.5489], ["O", 0.8057, 0.8483, 0.4607], ["O", 0.9028, 0.1552, 0.0972], ["O", 0.8329, 0.28, 0.6137], ["O", 0.8794, 0.3892, 0.0465], ["N", 0.5714, 0.6953, 0.6599], ["O", 0.0959, 0.9571, 0.3935], ["O", 0.3876, 0.2796, 0.0454], ["O", 0.003, 0.4464, 0.5642], ["O", 0.1805, 0.3097, 0.5109], ["Zr", 0.9615, 0.0315, 0.2538], ["O", 0.3021, 0.9924, 0.72], ["Zr", 0.9408, 0.7198, 0.8141], ["Ti", 0.8834, 0.4265, 0.6996], ["O", 0.5061, 0.0812, 0.1739], ["Zr", 0.9076, 0.2474, 0.9183], ["N", 0.2776, 0.3254, 0.7813], ["Zr", 0.2831, 0.4326, 0.3659], ["O", 0.643, 0.2743, 0.1021], ["O", 0.2701, 0.0823, 0.9401], ["O", 0.0919, 0.6281, 0.7468], ["Zr", 0.2213, 0.1293, 0.4293], ["O", 0.6646, 0.5398, 0.1571], ["O", 0.189, 0.5937, 0.0706], ["Zr", 0.493, 0.6603, 0.842], ["O", 0.9538, 0.8619, 0.1478], ["O", 0.6108, 0.6104, 0.3996], ["O", 0.0621, 0.8852, 0.7436], ["N", 0.3191, 0.8471, 0.189], ["O", 0.2084, 0.5631, 0.5061], ["O", 0.368, 0.6597, 0.3561], ["N", 0.3352, 0.594, 0.73], ["Ti", 0.4645, 0.936, 0.2571], ["O", 0.0898, 0.1057, 0.5964], ["O", 0.0434, 0.1262, 0.8697], ["Zr", 0.2292, 0.8129, 0.3864], ["O", 0.7567, 0.0348, 0.2556], ["O", 0.7901, 0.0333, 0.6433], ["Zr", 0.04, 0.9537, 0.9697], ["O", 0.3352, 0.9827, 0.3943], ["O", 0.864, 0.3317, 0.347], ["Zr", 0.9721, 0.9289, 0.5662], ["O", 0.5138, 0.1915, 0.8398]]}, "run_times": ["r²SCAN and HSE06 on the channel's crystal in our DFT code (8 atoms): 8 s on 16 vCPUs (Intel Xeon).", "melt, quench and vibrations of the glass with PET-MAD, 6 runs (99 atoms): 643 to 735 s each on 4 vCPUs (Intel Xeon).", "r²SCAN relaxation of the glass in our DFT code, 6 runs (99 atoms): 232 to 720 s each on 16 vCPUs (Intel Xeon).", "levels of the glass in our DFT code, once with HSE06 and twice with dielectric-dependent PBE0, 6 runs (99 atoms): 301 to 683 s each on 16 vCPUs (Intel Xeon).", "melt and quench of the insulator on the channel with PET-MAD, 10 runs (277 atoms): 645 to 2,069 s each on 16 vCPUs (AMD EPYC, Intel Xeon).", "r²SCAN relaxation of the stack in our DFT code, 10 runs (373 atoms): 207 to 551 s each on 16 vCPUs (Intel Xeon)."]}